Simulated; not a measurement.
{"material": "amorphous SiO₂/largely crystalline HfO₂ with an oxide layer of 50% Mg and 50% W", "family": "dipole layers between amorphous silica and largely crystalline hafnia", "design": {"dopant": "Mg", "codopant": "W", "share": 50}, "added_cations_1e14_per_cm2": {"Mg": 3.63, "W": 3.63}, "method": "Learned potentials made this structure. NEP89 quenched the two films, and PET-MAD relaxed them, and then, with every mass set to 25 u, melted the middle of the stack at 5000 K, held it at 3200 K for 4.5 ps, cooled it to 1400 K in 9 ps and then to 100 K, and relaxed it. r²SCAN at 500 eV (PAW, Γ point, dipole correction) then relaxed it for up to 12 steps, towards 0.12 eV/Å. Atoms tagged 0 stayed where the potentials put them, and those tagged 2 moved as one body. The undoped stacks' and crystalline oxides' values were calculated beforehand in the DFT code, with the same PAW files. A threshold shift is the vacuum step of a blank, which is the same stack with a layer of HfO₂, less this stack's.", "check_against_measurements": "This method missed its check: for six elements, differences between mean shifts were 0.32 V off, where 0.25 was allowed and predicting no change gives 0.44. That supports a large change's direction, and not its size. The other quantities are unchecked. No measured shift was compared for W.", "limits": "There is no silicon channel, gate metal or fixed charge, and the layer was put at the interface by hand. The potentials have no explicit long-range electrostatics. PET-MAD's energies favour large dipoles more than r²SCAN's do, so it probably exaggerates differences between layers. The slab's free faces can set its gap. The melt's height is fixed by an assumed volume for each oxide, which the added thickness mostly repeats.", "note": "This is one small glass. Its step scatters from glass to glass by 0.6 to 1.2 V, depending on the layer, so only the mean of many is a prediction. A state's shares are as the DFT code divides it among the atoms, and another division would give other shares.", "zero_of_the_shifts": "The blank only adds HfO₂ to HfO₂, which should shift nothing, yet its vacuum step lies 0.26 ± 0.05 V from that of the stack with no layer, for an unknown cause. So the zero of these shifts is unsure by about that much, and those from the blank were mostly more negative than the measured ones. This layer's mean shift is negative from the blank and positive from the stack with no layer, so the calculation doesn't show which way it moves a threshold.", "threshold_shift_of_all_cells_V": {"mean": -0.218, "standard_error": 0.084, "cells": 128, "mean_from_the_stack_with_no_layer": 0.047}, "r2SCAN": {"vacuum_step_hafnia_less_silica_eV": -0.617, "slab_gap_eV": 3.055, "highest_filled_state_shares": {"O": 0.95, "Si": 0.0, "Hf": 0.05, "Mg": 0.0, "W": 0.0}, "lowest_empty_state_shares": {"O": 0.41, "Si": 0.0, "Hf": 0.03, "Mg": 0.01, "W": 0.55}, "threshold_shift_V": -1.382, "largest_force_left_eV_per_angstrom": 0.116, "dopants": {"Mg": {"effective_coordination_number": 3.88, "oxygen_bond_angstrom": 1.994, "share_of_its_oxygens_on_Si": 0.13, "share_of_its_oxygens_on_Hf": 0.67}, "W": {"effective_coordination_number": 4.25, "oxygen_bond_angstrom": 1.819, "share_of_its_oxygens_on_Si": 0.0, "share_of_its_oxygens_on_Hf": 0.59}}, "Si_O_Si_bridges": 47, "oxygens_on_one_Si": 2, "O_O_bonds": 0}, "HSE06_on_that_structure": {"vacuum_step_hafnia_less_silica_eV": -0.725, "slab_gap_eV": 4.143}, "structure_from_the_learned_potentials": {"cell_angstrom": [10.5, 10.5, 29.0], "elements": "O O O O Si O O Si O O O Si O O Si O O Si O O O O O O O O O O Si O Si O Si O O Si O Si O O O O Si O Si O O Si O O Si Si Si O O Si O O O O O Si Si O Si Si O Si Si Si O O O O O O O O O O O Hf Hf O Hf Hf O O O O O O O O O O O O O Hf O Hf O Hf O O O Hf O O O O Hf O O O O O Hf O Hf O Hf Hf Hf Hf Hf Hf Hf Hf O O O Hf Hf O O Hf O O O Hf O Hf O O O O O O O O O O Mg O W W O Mg O O O O W Mg Mg W", "tags": "101111010100111100110011010010011000100010010101010101110000000101001001112111112221212111222121222222121211122211112212112111112122122222221112111111111111111111111111", "positions_angstrom": [[0.922, 1.94, 9.604], [8.316, 8.392, 5.23], [4.873, 4.117, 11.491], [1.476, 0.598, 11.769], [1.197, 2.122, 11.187], [8.658, 4.768, 12.018], [6.318, 6.711, 5.051], [4.019, 2.738, 11.223], [1.421, 1.264, 5.305], [6.493, 0.505, 10.277], [6.534, 1.057, 5.73], [5.37, 5.598, 5.743], [4.455, 9.501, 10.059], [4.427, 5.133, 9.31], [8.878, 8.846, 11.216], [10.403, 2.746, 11.9], [9.181, 1.003, 5.371], [1.27, 0.757, 8.602], [8.392, 10.184, 11.945], [7.83, 2.269, 11.624], [0.269, 9.429, 5.506], [5.67, 9.144, 5.538], [8.336, 7.488, 11.94], [3.26, 7.428, 8.952], [2.613, 5.385, 7.346], [6.688, 5.838, 10.666], [7.86, 4.992, 7.908], [8.038, 2.604, 7.088], [5.126, 5.502, 10.717], [3.978, 0.631, 5.506], [2.709, 4.539, 5.962], [9.176, 6.188, 9.849], [3.707, 8.116, 10.353], [3.137, 3.019, 6.259], [5.168, 0.045, 7.803], [8.206, 8.943, 8.13], [1.418, 9.879, 9.447], [0.126, 0.5, 5.889], [1.202, 4.577, 5.37], [2.591, 0.856, 7.675], [2.444, 3.134, 11.209], [9.595, 8.329, 7.552], [6.825, 8.054, 5.813], [4.439, 6.934, 11.231], [2.78, 1.459, 6.174], [4.321, 1.769, 9.888], [8.992, 4.563, 5.568], [8.206, 6.07, 11.162], [10.44, 6.802, 5.578], [4.821, 4.247, 15.308], [10.389, 5.257, 6.05], [1.323, 9.651, 11.048], [3.793, 6.082, 8.187], [10.484, 8.842, 11.369], [9.218, 3.632, 9.721], [7.187, 0.776, 11.739], [3.939, 5.173, 5.074], [8.042, 10.459, 7.565], [7.034, 8.044, 7.442], [0.086, 0.824, 7.501], [4.993, 6.322, 7.144], [9.786, 8.22, 5.936], [7.77, 4.099, 6.558], [8.279, 8.884, 9.719], [9.235, 4.966, 8.777], [5.1, 0.375, 9.438], [6.305, 4.276, 5.899], [5.329, 0.082, 6.18], [9.009, 3.33, 11.319], [7.97, 1.132, 6.453], [10.423, 5.112, 7.685], [2.531, 8.578, 11.457], [4.55, 3.604, 20.395], [9.23, 3.507, 20.398], [5.757, 7.09, 23.894], [3.762, 9.932, 14.089], [9.915, 0.037, 20.291], [2.425, 2.106, 19.031], [0.254, 5.069, 18.847], [5.977, 0.841, 15.661], [8.519, 1.838, 22.132], [1.799, 8.835, 23.521], [4.386, 0.087, 22.422], [8.528, 8.643, 18.716], [9.633, 3.589, 22.421], [8.672, 5.368, 19.688], [5.797, 5.333, 21.938], [4.4, 7.197, 20.335], [7.036, 6.74, 19.693], [9.134, 2.941, 17.944], [8.198, 7.085, 23.947], [2.947, 0.086, 23.945], [3.27, 5.337, 22.133], [2.078, 4.099, 14.073], [0.506, 7.088, 23.893], [8.577, 5.835, 17.66], [5.757, 3.586, 23.896], [0.549, 8.835, 21.936], [2.947, 3.586, 23.949], [1.798, 5.336, 23.521], [8.198, 0.086, 23.945], [7.051, 8.835, 23.522], [5.412, 6.268, 17.592], [1.799, 1.834, 23.521], [9.543, 3.138, 15.52], [0.547, 5.337, 21.935], [1.758, 9.973, 19.186], [0.066, 8.786, 19.474], [6.964, 8.987, 16.3], [3.27, 1.838, 22.132], [8.521, 8.836, 22.132], [8.518, 5.337, 22.131], [7.248, 7.438, 17.539], [5.911, 1.987, 18.45], [9.716, 7.046, 20.379], [3.116, 8.063, 17.331], [8.198, 3.588, 23.948], [5.797, 1.828, 21.939], [1.75, 5.627, 19.992], [0.547, 1.827, 21.937], [4.565, 1.072, 14.262], [3.294, 5.201, 18.983], [7.05, 1.834, 23.523], [3.486, 8.862, 19.207], [6.087, 0.1, 17.478], [10.048, 4.554, 16.963], [4.261, 1.777, 19.589], [7.803, 2.248, 19.37], [4.384, 3.588, 22.425], [5.241, 5.428, 19.64], [2.947, 7.086, 23.946], [5.798, 8.834, 21.938], [3.302, 2.101, 15.67], [9.636, 0.087, 22.42], [7.05, 5.336, 23.523], [3.27, 8.836, 22.131], [0.507, 3.588, 23.891], [4.385, 7.088, 22.422], [5.757, 0.087, 23.894], [0.506, 0.087, 23.893], [3.049, 5.761, 16.199], [7.119, 8.954, 20.182], [1.742, 8.132, 14.809], [9.635, 7.087, 22.419], [5.811, 8.824, 18.64], [4.072, 0.175, 17.873], [7.195, 0.358, 20.032], [1.807, 7.544, 19.737], [4.268, 10.438, 20.386], [1.438, 3.636, 16.768], [0.454, 8.304, 17.392], [8.887, 0.52, 15.05], [6.362, 0.498, 13.095], [0.498, 6.026, 16.007], [7.227, 10.123, 14.685], [0.47, 0.942, 16.865], [5.134, 5.983, 15.721], [1.656, 7.413, 16.398], [4.235, 1.922, 12.546], [3.24, 8.246, 13.539], [6.979, 4.176, 19.431], [6.868, 6.317, 15.567], [8.087, 0.844, 17.617], [4.519, 7.053, 14.448], [2.765, 3.91, 15.609], [2.38, 1.061, 17.326], [1.035, 1.178, 20.054], [9.372, 1.539, 16.415]]}, "structure_after_r2SCAN": {"cell_angstrom": [10.5, 10.5, 29.0], "elements": "O O O O Si O O Si O O O Si O O Si O O Si O O O O O O O O O O Si O Si O Si O O Si O Si O O O O Si O Si O O Si O O Si Si Si O O Si O O O O O Si Si O Si Si O Si Si Si O O O O O O O O O O O Hf Hf O Hf Hf O O O O O O O O O O O O O Hf O Hf O Hf O O O Hf O O O O Hf O O O O O Hf O Hf O Hf Hf Hf Hf Hf Hf Hf Hf O O O Hf Hf O O Hf O O O Hf O Hf O O O O O O O O O O Mg O W W O Mg O O O O W Mg Mg W", "tags": "101111010100111100110011010010011000100010010101010101110000000101001001112111112221212111222121222222121211122211112212112111112122122222221112111111111111111111111111", "positions_angstrom": [[0.955, 1.917, 9.637], [8.316, 8.392, 5.23], [4.862, 4.02, 11.494], [1.384, 0.46, 11.775], [1.21, 2.013, 11.241], [8.684, 4.767, 12.022], [6.318, 6.711, 5.051], [4.112, 2.559, 11.29], [1.421, 1.264, 5.305], [6.632, 0.5, 10.157], [6.534, 1.057, 5.73], [5.37, 5.598, 5.743], [4.622, 9.418, 10.069], [4.425, 5.128, 9.314], [8.965, 8.79, 11.126], [10.434, 2.738, 11.892], [9.181, 1.003, 5.371], [1.27, 0.757, 8.602], [8.755, 10.3, 11.614], [7.853, 2.268, 11.617], [0.269, 9.429, 5.506], [5.67, 9.144, 5.538], [8.304, 7.522, 11.945], [3.312, 7.439, 8.932], [2.613, 5.385, 7.346], [6.658, 5.808, 10.735], [7.86, 4.992, 7.908], [8.038, 2.604, 7.088], [5.104, 5.418, 10.748], [3.978, 0.631, 5.506], [2.709, 4.539, 5.962], [9.137, 6.18, 9.858], [3.76, 8.099, 10.341], [3.137, 3.019, 6.259], [5.168, 0.045, 7.803], [8.206, 8.943, 8.13], [1.402, 9.859, 9.404], [0.126, 0.5, 5.889], [1.202, 4.577, 5.37], [2.591, 0.856, 7.675], [2.535, 2.909, 11.322], [9.595, 8.329, 7.552], [6.825, 8.054, 5.813], [4.378, 6.852, 11.281], [2.78, 1.459, 6.174], [4.374, 1.678, 9.891], [8.992, 4.563, 5.568], [8.188, 6.068, 11.19], [10.44, 6.802, 5.578], [5.048, 3.329, 14.983], [10.389, 5.257, 6.05], [1.324, 9.537, 10.993], [3.793, 6.082, 8.187], [10.552, 8.587, 11.228], [9.239, 3.635, 9.719], [7.392, 0.704, 11.598], [3.939, 5.173, 5.074], [8.042, 10.459, 7.565], [7.034, 8.044, 7.442], [0.086, 0.824, 7.501], [4.993, 6.322, 7.144], [9.786, 8.22, 5.936], [7.77, 4.099, 6.558], [8.225, 8.76, 9.696], [9.235, 4.966, 8.777], [5.187, 0.323, 9.436], [6.305, 4.276, 5.899], [5.329, 0.082, 6.18], [9.042, 3.327, 11.321], [7.97, 1.132, 6.453], [10.423, 5.112, 7.685], [2.558, 8.528, 11.348], [4.798, 2.66, 20.061], [9.477, 2.543, 20.049], [6.008, 6.124, 23.557], [4.21, 9.266, 13.665], [10.143, -0.939, 19.948], [2.67, 1.143, 18.74], [0.484, 4.159, 18.535], [6.223, -0.002, 15.437], [8.77, 0.873, 21.794], [2.05, 7.87, 23.183], [4.636, -0.879, 22.084], [8.782, 7.698, 18.357], [9.884, 2.623, 22.084], [8.932, 4.424, 19.346], [6.048, 4.367, 21.601], [4.636, 6.226, 19.995], [7.286, 5.8, 19.352], [9.361, 2.074, 17.562], [8.449, 6.119, 23.609], [3.198, -0.88, 23.608], [3.521, 4.371, 21.796], [2.138, 3.106, 13.935], [0.757, 6.122, 23.555], [8.834, 4.932, 17.316], [6.008, 2.62, 23.559], [0.8, 7.869, 21.598], [3.198, 2.62, 23.611], [2.049, 4.37, 23.183], [8.449, -0.88, 23.607], [7.302, 7.869, 23.184], [5.665, 5.35, 17.233], [2.05, 0.868, 23.183], [9.865, 2.257, 15.173], [0.798, 4.371, 21.597], [2.007, 9.024, 18.842], [0.314, 7.825, 19.107], [7.202, 8.088, 15.96], [3.521, 0.872, 21.795], [8.772, 7.87, 21.794], [8.769, 4.371, 21.793], [7.501, 6.523, 17.179], [6.145, 1.086, 18.132], [9.944, 6.116, 20.041], [3.388, 7.168, 17.001], [8.449, 2.622, 23.611], [6.048, 0.862, 21.601], [2.027, 4.666, 19.652], [0.798, 0.862, 21.599], [4.876, 0.446, 14.045], [3.549, 4.236, 18.609], [7.301, 0.869, 23.185], [3.748, 7.908, 18.89], [6.364, -0.831, 17.226], [10.306, 3.689, 16.615], [4.511, 0.826, 19.277], [8.056, 1.325, 18.99], [4.635, 2.622, 22.087], [5.501, 4.472, 19.288], [3.198, 6.12, 23.609], [6.049, 7.868, 21.601], [3.541, 1.229, 15.505], [9.886, -0.879, 22.082], [7.301, 4.37, 23.185], [3.521, 7.87, 21.794], [0.758, 2.622, 23.553], [4.636, 6.122, 22.084], [6.008, -0.878, 23.557], [0.757, -0.879, 23.555], [3.306, 4.896, 15.842], [7.387, 7.981, 19.851], [2.077, 7.32, 14.465], [9.886, 6.121, 22.082], [6.072, 7.852, 18.31], [4.344, -0.771, 17.586], [7.391, -0.612, 19.571], [2.051, 6.577, 19.372], [4.52, 9.475, 20.062], [1.703, 2.788, 16.625], [0.736, 7.431, 17.024], [9.148, -0.37, 14.71], [6.659, 0.099, 12.889], [0.771, 5.164, 15.666], [7.419, 9.325, 14.398], [0.734, 0.053, 16.533], [5.403, 5.065, 15.374], [1.946, 6.547, 16.034], [4.522, 1.676, 12.521], [3.644, 7.541, 13.287], [7.233, 3.252, 19.062], [7.136, 5.383, 15.204], [8.365, -0.042, 17.269], [4.803, 6.187, 14.131], [2.967, 3.024, 15.41], [2.627, 0.055, 17.066], [1.259, 0.215, 19.721], [9.647, 0.659, 16.063]]}, "run_times": ["melt and quench of 2 cells with the learned potential PET-MAD, 64 runs (168 atoms): 2,163 to 6,279 s each on 4 vCPUs (AMD EPYC, Intel Xeon).", "r²SCAN relaxation, 128 runs (168 atoms): 108 to 1,215 s each on 16 vCPUs (AMD EPYC, Intel Xeon).", "HSE06 single point, 4 runs (168 atoms): 489 to 774 s each on 16 vCPUs (AMD EPYC)."]}